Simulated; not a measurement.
{"material": "amorphous Hf₅₀Mg₂₈Zr₂₂ oxide", "nominal_atomic_percent": {"Hf": 18.38, "Mg": 10.29, "O": 63.24, "Zr": 8.09}, "how_its_cells_were_made": "The learned potential PET-MAD-S 1.6 cooled 6 melts of about 99 atoms (starting temperature 4100 to 4500 K) at 94 to 270 K/ps, with its pressure corrected to DFT's, to 45% of their starting temperature, and then to 300 K in a few ps. VASP, in r²SCAN+rVV10 without spin, then relaxed each glass's atoms and volume at 0 K. Springs kept the hot anions from pairing. So fast a quench leaves more disorder than a real glass has, and the composition may really crystallise or unmix.", "cell": "Number 4 of 6. One cell's values scatter about the glass's.", "atoms_in_the_cell": {"Hf": 18, "Mg": 10, "O": 62, "Zr": 8}, "structure": {"method": "A learned potential's quench, last relaxed in r²SCAN+rVV10 by our DFT code.", "cubic_cell_side_angstrom": 10.607, "positions_angstrom": {"Hf": [[8.52, 5.78, 6.95], [5.94, 2.07, 3.53], [3.05, 4.15, 9.61], [1.05, 9.2, 0.07], [0.25, 3.0, 2.63], [10.35, 4.48, 10.26], [9.26, 9.76, 8.53], [2.75, 1.17, 1.54], [3.0, 1.21, 5.03], [6.36, 9.56, 0.01], [3.91, 7.83, 9.06], [7.73, 1.97, 7.46], [5.93, 5.96, 4.37], [8.95, 7.2, 2.36], [0.77, 3.18, 7.09], [8.53, 3.41, 4.9], [5.64, 6.61, 1.21], [5.96, 4.82, 9.2]], "Mg": [[0.78, 8.7, 3.28], [6.04, 9.29, 3.69], [0.61, 5.73, 4.67], [5.46, 3.39, 6.33], [7.84, 4.4, 1.95], [0.52, 6.97, 8.23], [3.58, 8.64, 2.3], [1.04, 1.6, 9.71], [3.29, 8.02, 5.1], [10.21, 0.8, 5.43]], "O": [[8.45, 0.94, 9.0], [9.52, 2.34, 6.44], [6.71, 9.33, 5.68], [1.28, 1.47, 6.09], [5.82, 0.93, 10.39], [7.14, 6.2, 2.66], [1.77, 1.78, 3.39], [9.52, 7.65, 7.05], [8.09, 0.06, 0.82], [0.94, 2.1, 0.99], [1.64, 4.83, 0.37], [4.5, 2.44, 5.01], [7.07, 6.22, 8.27], [3.46, 7.26, 0.81], [1.82, 6.89, 5.94], [10.18, 8.86, 1.7], [4.96, 7.67, 4.05], [9.35, 4.37, 3.32], [5.4, 8.92, 1.69], [1.36, 4.65, 3.11], [2.29, 7.39, 3.27], [5.67, 7.51, 10.02], [0.16, 10.55, 9.6], [4.64, 4.94, 0.17], [3.59, 0.66, 7.07], [7.11, 5.4, 0.2], [5.99, 1.01, 7.6], [6.71, 4.02, 4.06], [2.62, 0.16, 10.25], [4.02, 5.83, 8.56], [4.08, 8.04, 7.04], [3.81, 9.94, 4.89], [9.49, 1.78, 3.65], [2.03, 9.8, 1.92], [10.13, 9.86, 4.29], [7.6, 6.66, 5.38], [4.81, 9.69, 8.97], [1.93, 8.02, 9.26], [9.25, 3.29, 0.88], [6.74, 2.75, 1.77], [9.57, 6.06, 0.83], [10.05, 8.14, 9.62], [4.82, 5.22, 5.87], [9.57, 5.65, 8.8], [4.71, 3.37, 8.33], [10.08, 7.24, 4.03], [4.29, 1.12, 2.79], [7.23, 3.19, 9.16], [9.09, 10.28, 6.63], [4.55, 5.47, 2.73], [10.43, 3.0, 8.95], [7.43, 4.03, 6.73], [3.52, 2.49, 0.14], [1.56, 5.06, 8.25], [6.97, 0.39, 3.28], [7.62, 7.97, 0.91], [2.29, 2.51, 8.51], [2.1, 4.05, 5.82], [7.97, 8.74, 3.4], [7.57, 8.92, 9.05], [10.0, 4.73, 5.98], [7.16, 1.92, 5.35]], "Zr": [[8.81, 10.5, 2.71], [3.0, 5.54, 6.72], [8.67, 8.62, 5.39], [2.71, 5.76, 2.07], [7.59, 1.95, 0.13], [4.14, 1.25, 8.99], [5.1, 9.87, 6.78], [8.23, 7.04, 9.85]]}}, "density": {"method": "The volume that VASP's r²SCAN+rVV10 gave after the learned potential's quench.", "known_error": "It was 4% from the measured density (root mean square) in 45 oxide glasses and dense films.", "g_per_cm3": 7.2}, "thermal_conductivity": {"method": "Calculated by the harmonic theory of Allen and Feldman, in r²SCAN+rVV10 without spin, by our plane-wave PAW DFT code. That relaxed the cell's atoms again at its volume, to 0.003 eV/Å, and found its force constants by perturbation theory, at 500 eV and Γ. They were interpolated to 4×4×4 wavevectors, with the long-ranged forces of the Born charges. A mode's diffusivity sums its couplings to the others by the heat flux, and we gave that sum's delta function a Gaussian's standard deviation of 1.2 meV, which is four spacings of the lower half of the modes. The modes have Bose–Einstein statistics, and the structure is frozen at every temperature. Anharmonicity, the long free paths of sound waves, any electrons' heat and a film's interfaces are left out.", "known_error": "It usually reads low, and it failed its check on films. For about 55 bulk oxide glasses at room temperature, it gave a median 0.8 of the measured value, and 0.65 to 1.1 for eight in ten. About a quarter of those were measured as diffusivities, which we multiplied by our own heat capacities. For 19 oxide and nitride films the median was 0.8 too, but that range was 0.5 to 1.6, and it predicted the changes between one laboratory's films no better than assuming none. In–Zn and In–Ga–Zn oxides read 0.45 to 0.75, and no oxide of Hf or Zr could be checked. Other temperatures are nearly unchecked, and the cold values can be much lower still, as Si₃N₄'s was at 100 K.", "cautions": ["Some of these results are doubtful; see the notes after them."], "at_300_k_w_per_m_k": 0.914, "along_x_y_and_z_at_300_k_w_per_m_k": [0.93, 0.869, 0.942], "by_temperature_w_per_m_k": {"100 K": 0.445, "150 K": 0.621, "200 K": 0.753, "250 K": 0.847, "300 K": 0.914, "400 K": 0.996, "500 K": 1.04, "600 K": 1.07}, "notes_on_the_results": {"cautions": ["In this cell, some interpolated modes away from Γ are imaginary, and are left out."]}}, "dielectric_response": {"method": "Perturbation theory in r²SCAN+rVV10 by our DFT code, on a shifted 2×2×2 mesh, with the ions' part from the harmonic modes at Γ. One soft mode can dominate that part in a cell.", "known_error": "These weren't themselves checked against measurements. In 356 oxide cells both constants were a median 2% above those of a method in VASP, whose static constant erred by about 25% against measured oxides. That one was 1.6 to 1.8 times too high for five of nine films with much La or Zr, and only 0.4 to 0.6 of the four highest measured constants, those of Nb₂O₅, SrTa₂O₆, LaLuO₃ and a bismuth borate.", "electronic_dielectric_constant": 4.13, "static_dielectric_constant": 22.0, "mean_born_charges_e": {"Hf": 4.83, "Mg": 2.14, "O": -2.38, "Zr": 4.88}}, "notes_on_the_results": {"remarks": ["1 of the 6 melts showed Bragg peaks at first, and ended amorphous only when cooled again, faster."]}, "run_times": ["r²SCAN+rVV10 relaxation, perturbation theory with a field and Allen–Feldman sums in our DFT code (98 atoms): 667 s on 16 vCPUs (AMD EPYC)."]}